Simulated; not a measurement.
{"formula": "CaV2O(PO4)2", "space_group": "Pnma", "property": "magnetic ordering temperature, exchange couplings and magnons", "method": {"name": "r²SCAN+U (U = 1 eV on V) fit to collinear orders' energies, with a classical Monte Carlo", "program": "The DFT code and UppASD 6.0.2", "known_error": "On oxides and fluorides with a U it was mostly too low, and came within a quarter of the measured ordering temperature for 7 of 9 in our first test but only 1 of 11 in a second, where it gave 0.1 to 2 times the measured one, and it was far too high for a ferromagnetic iodide."}, "notes": ["These values belong to the calculated collinear order, which may well not be the real one, and another order would have others.", "The couplings are from the energies of collinear orders, with the relaxed crystal held. 13 runs were made, in cells of up to 112 atoms. The k-meshes have 12 to 24 points.", "The Curie–Weiss temperature is much rougher than an ordering temperature, and can have the wrong sign where couplings compete.", "A coupling's neighbours are the number of such pairs that an atom of its first site has, on average.", "With the same couplings, quantum spins S would have mean-field and Curie–Weiss temperatures (S + 1)/S times as large as these classical ones.", "With a U the couplings and magnons may still be too strong. Classical spins order too low, which can hide that in the temperature.", "An element's sites are numbered as they come in the structure.", "The remaining notes are on the crystal's structure and ground state.", "In our tests on oxides, the gap in r²SCAN with a U missed measured ones by 0.5 eV on average, and was about as often too wide as too narrow.", "r²SCAN+U can choose the wrong magnetic order, or give one to a crystal that really has none."], "caution": "The crystal's structure or ground state is in some doubt; see the notes after the results.", "values": {"curie_temperature_K": 27, "mean_field_temperature_K": 113, "curie_weiss_temperature_K": 111, "model_keeps_the_order": true, "magnon_bandwidth_meV": 49, "spin_wave_stiffness_meV_Å2": 17, "exchange_stiffness_pJ_per_m": 0.16, "mean_spins_with_what_they_induce_μB": {"V1": 2.0, "V2": 2.0}, "chief_couplings": [{"pair": "V1–V1", "distance_Å": 3.24, "neighbours": 2, "J_meV": 4.9}, {"pair": "V1–V2", "distance_Å": 3.47, "neighbours": 2, "J_meV": 12.1}, {"pair": "V1–V2", "distance_Å": 5.31, "neighbours": 2, "J_meV": 0.32}, {"pair": "V1–V2", "distance_Å": 5.73, "neighbours": 2, "J_meV": 0.31}, {"pair": "V1–V2", "distance_Å": 5.75, "neighbours": 2, "J_meV": -0.6}, {"pair": "V2–V2", "distance_Å": 5.16, "neighbours": 2, "J_meV": -0.5}]}, "structure": {"cell": {"a": 14.141, "b": 6.485, "c": 7.335}, "sites": [["Ca", "4c", 0.2192, 0.25, 0.1137], ["V", "4a", 0, 0, 0], ["V", "4c", 0.1189, 0.25, 0.6494], ["P", "4c", 0.3095, 0.25, 0.6143], ["P", "4c", 0.4314, 0.25, 0.1391], ["O", "4c", 0.0074, 0.25, 0.505], ["O", "4c", 0.0567, 0.25, 0.8775], ["O", "4c", 0.2357, 0.25, 0.4596], ["O", "4c", 0.2486, 0.25, 0.7883], ["O", "4c", 0.4816, 0.25, 0.3271], ["O", "8d", 0.1281, 0.5549, 0.1092], ["O", "8d", 0.1347, 0.5636, 0.6294]], "relaxed_in": "r²SCAN+U (U = 1 eV on V)", "starting_structure": "a measured one from the Crystallography Open Database"}, "ground_state": {"method": "r²SCAN+U", "program": "dft", "energy_above_hull_meV_per_atom": 0, "magnetic_order": "ferromagnetic", "kind_of_order_is_decided_in_this_method": false}, "notes_on_the_results": {"notes": ["They are fitted to E = −Σ J e·e over pairs of unit vectors, so a positive J favours parallel spins. There are 7 couplings, out to 6.1 Å, which take in those of longer bonds. Of the couplings, 1 is too small to tell from none, and taken as none. The fit misses the energies by 0.12 meV per spin, where those energies span 24 meV per spin.", "All of one atom's couplings add up to: V1 +34.0, V2 +23.2 meV.", "In the model this order is stable against every small turn, so no spiral, canting or other order lies lower.", "The magnons are from linear spin-wave theory without anisotropy. Their stiffness is the geometric mean of three principal values that run from 7.3 to 43 meV Å².", "The remaining notes are on the crystal's structure and ground state.", "The magnetic order is undecided, since the lowest states are too close to rank with confidence."]}, "run_times": {"this_property": ["r²SCAN+U single point, 13 runs (spin-polarised): from 30 s (56 atoms, 24 k-points) to 1.9 min (112 atoms, 12 k-points) on 16 vCPUs (AMD EPYC), summing to 14 min.", "UppASD, classical Heisenberg Monte Carlo temperature scan with the model's ground state and spin waves (8 spins and 40 couplings per cell, supercells of some thousands of spins): 18 s on 16 vCPUs (Intel Xeon).", "Together these used 3.8 vCPU-hours."]}}